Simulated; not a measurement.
{"formula": "C12H8F3N3O", "space_group": "P-1", "property": "orbital make-up of the electronic states", "method": {"name": "r²SCAN+rVV10, with Löwdin's projections of the states", "program": "our DFT code", "known_error": "In our tests on 61 crystals, our DFT code and VASP agreed within 0.05 eV on a centre and 1 point on a share nine times in ten, but another choice of orbitals often changes a share by 10 to 60% of itself, and typically moves a centre by 0.1 eV, or by 0.3 for an early metal's d and 0.7 for a metal's p."}, "notes": ["Our DFT code projects the states on free atoms' orbitals, made orthogonal by Löwdin's method, and our own script averages over energy, so counts and shares are approximate.", "A shell's centre is the mean energy of the middle 80% of its filled states, over all its element's atoms, and its marks are the means around their 10% and 90% points. Its count includes its share of the bonds, so a formally empty shell has one too.", "What a shell has below the lowest energy that is counted, as in the 2s bands of N, O and F, is left out, so its count can be short.", "Energies are from the valence-band top, and states are counted down to −12 eV. A shell may have gaps between its marks, so its centre is a mean and needn't be a level. Weight in a distant band can pull a mark far out, and the centre too.", "The shares of the highest filled and the lowest empty state are means over any states that are degenerate with them. Those within 0.3 eV can differ, since a flatter band nearby can outweigh that state.", "The rest of the states lies in shells that aren't named, such as most elements' outer s, or in no orbital, as between the atoms.", "The remaining notes are on the crystal's structure and ground state.", "In a crystal of molecules, the gap in r²SCAN+rVV10 was typically 35 to 45% narrower than by G₀W₀ in our tests."], "structure": {"cell": {"a": 7.358, "b": 7.719, "c": 9.775, "alpha": 96.46, "beta": 104.41, "gamma": 99.06}, "sites": [["C", "2i", 0.1066, 0.033, 0.3366], ["C", "2i", 0.1268, 0.9873, 0.1997], ["C", "2i", 0.2181, 0.5061, 0.8215], ["C", "2i", 0.2282, 0.3207, 0.3333], ["C", "2i", 0.247, 0.2749, 0.1963], ["C", "2i", 0.2643, 0.6797, 0.7719], ["C", "2i", 0.294, 0.6882, 0.6353], ["C", "2i", 0.2883, 0.8349, 0.8668], ["C", "2i", 0.2873, 0.5106, 0.4047], ["C", "2i", 0.343, -0.0005, 0.83], ["C", "2i", 0.3528, 0.8551, 0.6006], ["C", "2i", 0.3769, 0.0086, 0.6973], ["H", "2i", 0.0476, 0.9333, 0.3918], ["H", "2i", 0.0844, 0.8502, 0.1467], ["H", "2i", 0.212, 0.4151, 0.5668], ["H", "2i", 0.2643, 0.8275, 0.9709], ["H", "2i", 0.3044, 0.3762, 0.1419], ["H", "2i", 0.3581, 0.1179, 0.9055], ["H", "2i", 0.3784, 0.8616, 0.4972], ["H", "2i", 0.4229, 0.1364, 0.6681], ["O", "2i", 0.3483, 0.6279, 0.344], ["N", "2i", 0.1578, 0.1997, 0.4039], ["N", "2i", 0.1964, 0.1075, 0.1291], ["N", "2i", 0.2638, 0.532, 0.5392], ["F", "2i", 0.0741, 0.3882, 0.7238], ["F", "2i", 0.1636, 0.5228, 0.9425], ["F", "2i", 0.3694, 0.4229, 0.8463]], "relaxed_in": "r²SCAN+rVV10", "starting_structure": "a measured one from the Crystallography Open Database"}, "values": {"filled_shells": {"C 2p": {"electrons_per_atom": 2.5, "centre_eV": -5.28, "lower_mark_eV": -9.9, "upper_mark_eV": -1.1}, "H 1s": {"electrons_per_atom": 0.7, "centre_eV": -6.04, "lower_mark_eV": -9.9, "upper_mark_eV": -3.2}, "O 2p": {"electrons_per_atom": 4.6, "centre_eV": -3.19, "lower_mark_eV": -6.6, "upper_mark_eV": -0.6}, "N 2p": {"electrons_per_atom": 3.5, "centre_eV": -4.6, "lower_mark_eV": -9.8, "upper_mark_eV": -0.8}, "F 2p": {"electrons_per_atom": 5.1, "centre_eV": -6.31, "lower_mark_eV": -9.8, "upper_mark_eV": -4.5}}, "shares_within_0.3_eV_of_the_valence_band_top_percent": {"C 2p": 68, "N 2p": 22, "O 2p": 8, "the rest": 2}, "shares_within_0.3_eV_of_the_conduction_band_bottom_percent": {"C 2p": 51, "N 2p": 36, "O 2p": 9, "the rest": 3}, "shares_of_the_highest_filled_state_percent": {"C 2p": 77, "N 2p": 18, "O 2p": 2, "F 2p": 1, "the rest": 1}, "shares_of_the_lowest_empty_state_percent": {"C 2p": 53, "N 2p": 33, "O 2p": 9, "the rest": 4}}, "ground_state": {"method": "r²SCAN+rVV10", "program": "our DFT code", "energy_above_hull_meV_per_atom": 296, "magnetic_order": "none"}, "notes_on_the_results": {"notes": ["The remaining notes are on the crystal's structure and ground state.", "Its volume ends 6% smaller than in the measured structure from which it began. The calculation leaves out thermal and zero-point expansion."]}, "run_times": {"this_property": ["Our DFT code, r²SCAN+rVV10 single point with density of states (54 atoms, 48 k-points, 384-point k-mesh for the density of states): 2.2 min on 16 vCPUs (AMD EPYC)."]}}